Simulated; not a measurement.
{"formula": "MgPt3Si", "space_group": "Cm", "property": "Bader charges", "method": {"name": "r²SCAN, with Bader's analysis of the density", "program": "our DFT code", "known_error": "In our tests on over 100 crystals, our DFT code's and VASP's mean charges of an element differed by 0.01 e in the median, and by about 0.3 e at most, in perchlorates, where our DFT code's match a calculation with all the electrons."}, "notes": ["Sites are numbered by element in the order of the structure's list, and are given only where an element's atoms differ by 0.05 e or more.", "A Bader charge is not an oxidation state: in a salt it's usually smaller, and in an alloy it also counts how the atoms share the space.", "Our own script averages the atoms' charges, and gives any maximum of the density on a bond between two like atoms of a non-metal or metalloid to those atoms.", "Electrons between the atoms, as in an electride, count as an atom's unless the density has a maximum there.", "The values leave out spin–orbit coupling."], "values": {"mean_charges_e": {"Mg": 1.65, "Pt": -1.12, "Si": 1.7}, "charges_of_unlike_sites_e": {"Pt1": -1.02, "Pt2": -0.98, "Pt3": -1.15, "Pt4": -1.2, "Si1": 1.58, "Si2": 1.83}, "mean_basin_volumes_Å3": {"Mg": 6.1, "Pt": 23.0, "Si": 8.2}}, "structure": {"cell": {"a": 9.63, "b": 5.531, "c": 7.386, "beta": 122.22}, "sites": [["Mg", "2a", 0, 0, 0], ["Mg", "2a", 0.1435, 0, 0.6472], ["Pt", "2a", 0.4886, 0, 0.9996], ["Pt", "2a", 0.5625, 0, 0.4357], ["Pt", "4b", 0.2858, 0.2425, 0.0829], ["Pt", "4b", 0.3774, 0.2496, 0.6113], ["Si", "2a", 0.6212, 0, 0.7843], ["Si", "2a", 0.7489, 0, 0.3128]], "relaxed_in": "r²SCAN", "starting_structure": "a calculated one from the Alexandria database"}, "ground_state": {"method": "r²SCAN", "program": "our DFT code", "energy_above_hull_meV_per_atom": 87, "magnetic_order": "none"}, "run_times": {"this_property": ["Our DFT code, r²SCAN single point with Bader charges (10 atoms, 567 k-points): 37 s on 16 vCPUs (AMD EPYC)."]}}